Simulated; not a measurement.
{"conductor": "Ag (fcc)", "space_group": "Fm-3m (225)", "shape": "a free-standing (111) film", "atoms_in_the_bare_cut's_repeat": "Ag5", "nominal_thickness_nm_at_r²SCAN's_lattice": 1.19, "series": ["The (111) films of Ag (fcc)", "Conductors' bare films of about 1.15 nm in thickness"], "about": "The ballistic conductance counts the channels that are open along the current, with the atoms at rest. It's the most that this perfect periodic structure could pass, with ideal contacts, and isn't a resistivity: a real line conducts far less once it's longer than a mean free path, and roughness can scatter its surface's states most.", "method": "Plane-wave PAW DFT in VASP, in r²SCAN, PBEsol, RPBE and PBEsol+SOC, at 450 eV, with the datasets Ag, about 15 Å of vacuum and no dipole correction. The structure is r²SCAN's, and in PBEsol and RPBE it's scaled evenly to that method's own bulk volume, without being relaxed again. PBEsol+SOC adds spin–orbit coupling to PBEsol's converged potential, without further self-consistency. The self-consistent run, which gives the work function, has a Gaussian smearing of 0.06 eV, and k-points that span 115 Å or more. In its fixed potential we took the bands and their slopes at 1164 k-points in r²SCAN, on a mesh that is 4 times as fine near the Fermi level. Our own script then continued each level linearly across its cell of that mesh, found the chemical potential at 300 K, and averaged the number of open channels over the electrons' energies. The bulk's values are calculated likewise, along the same direction. The nominal thickness is that of a layer that holds the conductor's atoms at the bulk's mean volume for an atom. The excess energy is at 0 K, over as much of the bulk crystal as its atoms make. 1 fΩ m² is 10⁻¹⁵ Ω m², and one quantum is 77.5 µS.", "structure_found_by": "It's a flat cut through the crystal. It keeps r²SCAN's bulk lattice along its plane, in the shortest repeat. PBEsol relaxed all its atoms, both as cut and from a shaken start with no symmetry. The shaken one ended no lower, to within 4 meV, so r²SCAN then relaxed the other. Longer repeats and other packings weren't searched, so it needn't be the lowest form, and a real film might reconstruct or break up. r²SCAN's relaxation has 0.1 eV of smearing, and k-points that span 40 Å or more. With those it also tried a start with parallel moments and one with mixed signs. No moment of 0.1 μB stayed that lowers the cell by 3 meV, so the final runs start with no spin.", "tests": "Our sums gave free electrons' exact conductance within 1% in one, two and three dimensions, but they can miscount at a node or a small gap, usually upwards, unless the mesh there is very fine. Several metals' bulk conductances are within about 1% of those that a second code, our DFT code, gave by another method, and CoSi's and CuAl2's within 3%. A finer mesh moved most tested bulks' by at most about 1%. In seven films, of Cu, Ru, Mo, NiAl, MoP, CoSi and NbAs, a cutoff of 600 eV, 5 Å more vacuum, denser k-points or a finer mesh for the bands moved r²SCAN's conductance by at most 1.1%, its excess energy by 0.4% and its work function by 0.03 eV (0.7%). ", "lab_check": "The conductance hasn't been checked against measurements. The work functions missed our check, on 24 clean faces of ten elements, in films of 1.5 nm or more, against Derry, Kern and Worth's recommended values (as arXiv:1902.07811 quotes them). On average r²SCAN's were 0.28 eV (5.9%) off, PBEsol's 0.20 eV (4.2%) and RPBE's 0.41 eV (8.7%), mostly too low, where our mark was 5%. Their changes between faces were 38 to 43% off, against a mark of 35%, though about 89% had the right sign.", "doubts": ["Some of these results are doubtful; see the notes after them."], "results": {"r²SCAN": {"ballistic_conductance_along": {"[10-1]": {"in_quanta_of_2e2_over_h_per_nm_of_width": 14.3, "per_area_of_the_cross_section_per_fOhm_m2": 0.932, "the_bulk's_per_fOhm_m2": 0.907, "over_the_bulk's": 1.03, "quanta_with_the_chemical_potential_shifted_by_eV": {"-0.2": 13.8, "-0.1": 14.1, "+0.1": 14.2, "+0.2": 14.2}, "conductivity_over_the_bulk's_if_all_states_had_one_lifetime": 0.979}, "[1-21]": {"in_quanta_of_2e2_over_h_per_nm_of_width": 13.4, "per_area_of_the_cross_section_per_fOhm_m2": 0.878, "the_bulk's_per_fOhm_m2": 0.868, "over_the_bulk's": 1.01, "quanta_with_the_chemical_potential_shifted_by_eV": {"-0.2": 13.1, "-0.1": 13.4, "+0.1": 13.3, "+0.2": 13.4}, "conductivity_over_the_bulk's_if_all_states_had_one_lifetime": 0.979}}, "density_of_states_at_the_chemical_potential_per_eV_and_atom_of_the_conductor": 0.285, "the_bulk's_density_of_states": 0.258, "work_function_eV": 4.4, "excess_energy_eV_per_atom": 0.167, "excess_energy_per_nominal_surface_J_m2": 0.91}, "PBEsol": {"lengths_scaled_by": 0.9872, "ballistic_conductance_along": {"[10-1]": {"in_quanta_of_2e2_over_h_per_nm_of_width": 14.1, "per_area_of_the_cross_section_per_fOhm_m2": 0.932, "the_bulk's_per_fOhm_m2": 0.925, "over_the_bulk's": 1.01, "quanta_with_the_chemical_potential_shifted_by_eV": {"-0.2": 13.9, "-0.1": 14.1, "+0.1": 14.2, "+0.2": 14.5}, "conductivity_over_the_bulk's_if_all_states_had_one_lifetime": 0.962}, "[1-21]": {"in_quanta_of_2e2_over_h_per_nm_of_width": 13.1, "per_area_of_the_cross_section_per_fOhm_m2": 0.869, "the_bulk's_per_fOhm_m2": 0.886, "over_the_bulk's": 0.981, "quanta_with_the_chemical_potential_shifted_by_eV": {"-0.2": 13.0, "-0.1": 13.1, "+0.1": 13.2, "+0.2": 13.5}, "conductivity_over_the_bulk's_if_all_states_had_one_lifetime": 0.962}}, "density_of_states_at_the_chemical_potential_per_eV_and_atom_of_the_conductor": 0.277, "the_bulk's_density_of_states": 0.262, "work_function_eV": 4.56, "excess_energy_eV_per_atom": 0.178, "excess_energy_per_nominal_surface_J_m2": 1.0}, "RPBE": {"lengths_scaled_by": 1.0253, "ballistic_conductance_along": {"[10-1]": {"in_quanta_of_2e2_over_h_per_nm_of_width": 14.0, "per_area_of_the_cross_section_per_fOhm_m2": 0.89, "the_bulk's_per_fOhm_m2": 0.867, "over_the_bulk's": 1.03, "quanta_with_the_chemical_potential_shifted_by_eV": {"-0.2": 13.3, "-0.1": 13.7, "+0.1": 14.0, "+0.2": 13.9}, "conductivity_over_the_bulk's_if_all_states_had_one_lifetime": 0.99}, "[1-21]": {"in_quanta_of_2e2_over_h_per_nm_of_width": 13.3, "per_area_of_the_cross_section_per_fOhm_m2": 0.846, "the_bulk's_per_fOhm_m2": 0.829, "over_the_bulk's": 1.02, "quanta_with_the_chemical_potential_shifted_by_eV": {"-0.2": 12.7, "-0.1": 13.0, "+0.1": 13.2, "+0.2": 13.2}, "conductivity_over_the_bulk's_if_all_states_had_one_lifetime": 0.99}}, "density_of_states_at_the_chemical_potential_per_eV_and_atom_of_the_conductor": 0.304, "the_bulk's_density_of_states": 0.284, "work_function_eV": 4.22, "excess_energy_eV_per_atom": 0.106, "excess_energy_per_nominal_surface_J_m2": 0.55}, "PBEsol+SOC": {"lengths_scaled_by": 0.9872, "ballistic_conductance_along": {"[10-1]": {"in_quanta_of_2e2_over_h_per_nm_of_width": 14.1, "per_area_of_the_cross_section_per_fOhm_m2": 0.932, "the_bulk's_per_fOhm_m2": 0.925, "over_the_bulk's": 1.01, "quanta_with_the_chemical_potential_shifted_by_eV": {"-0.2": 13.9, "-0.1": 14.0, "+0.1": 14.2, "+0.2": 14.5}, "conductivity_over_the_bulk's_if_all_states_had_one_lifetime": 0.962}, "[1-21]": {"in_quanta_of_2e2_over_h_per_nm_of_width": 13.1, "per_area_of_the_cross_section_per_fOhm_m2": 0.868, "the_bulk's_per_fOhm_m2": 0.885, "over_the_bulk's": 0.98, "quanta_with_the_chemical_potential_shifted_by_eV": {"-0.2": 13.0, "-0.1": 13.1, "+0.1": 13.2, "+0.2": 13.5}, "conductivity_over_the_bulk's_if_all_states_had_one_lifetime": 0.962}}, "density_of_states_at_the_chemical_potential_per_eV_and_atom_of_the_conductor": 0.278, "the_bulk's_density_of_states": 0.263}}, "agreement_on_the_conductance_per_area": {"[10-1]": {"range_across_methods_as_percent_of_their_mean": 5, "it_is": "within 3% of the bulk's in at least one method"}, "[1-21]": {"range_across_methods_as_percent_of_their_mean": 4, "it_is": "within 3% of the bulk's in at least one method"}}, "inside_the_film": {"about": "In r²SCAN. The shares of the conductance along [10-1] weigh each state by its projections on the atoms' spheres, which favour d orbitals.", "layers": 5, "spacings_of_the_top_layers_in_the_bulk_and_here_A": [[2.37, 2.354], [2.37, 2.348], [2.37, 2.348]], "percent_of_the_conductance_by_layer_from_the_top": [["Ag", 20.1], ["Ag", 19.8], ["Ag", 20.2], ["Ag", 19.8], ["Ag", 20.1]]}, "structure_in_r²SCAN": {"repeat_A": [[2.9027, 0.0, 0.0], [1.4514, 2.5138, 0.0]], "currents'_directions": {"[10-1]": [1.0, 0.0, 0.0], "[1-21]": [0.0, -1.0, 0.0]}, "atoms_A": [["Ag", 1.451, 0.838, 7.548], ["Ag", 0.0, 0.0, 9.902], ["Ag", 2.903, 1.676, 12.25], ["Ag", 1.451, 0.838, 14.598], ["Ag", 0.0, 0.0, 16.952]]}, "notes_on_the_results": {"doubts": ["In PBEsol the chemical potential is over 0.05 eV from the self-consistent run's Fermi level, so that run's k-points or smearing may be too coarse, and the work function may be as far off."]}, "run_times": ["r²SCAN relaxation of a bulk crystal, in VASP (1 atoms): 16 s on 16 vCPUs (Intel Xeon).", "r²SCAN bands of a bulk crystal, in VASP (1 atoms): 154 s on 16 vCPUs (AMD EPYC).", "PBEsol relaxation of a bulk crystal, in VASP, 2 runs (1 atoms): 5 to 8 s each on 16 vCPUs (Intel Xeon).", "PBEsol bands of a bulk crystal, in VASP (1 atoms): 69 s on 16 vCPUs (AMD EPYC).", "RPBE relaxation of a bulk crystal, in VASP, 2 runs (1 atoms): 6 to 12 s each on 16 vCPUs (Intel Xeon).", "RPBE bands of a bulk crystal, in VASP (1 atoms): 113 s on 16 vCPUs (Intel Xeon).", "PBEsol bands with spin–orbit coupling of a bulk crystal, in VASP (1 atoms): 325 s on 16 vCPUs (Intel Xeon).", "PBEsol relaxation of a film, in VASP, 2 runs (5 atoms): 62 to 79 s each on 16 vCPUs (Intel Xeon).", "r²SCAN relaxation of a film, in VASP (5 atoms): 135 s on 16 vCPUs (AMD EPYC).", "r²SCAN single point of a film, in VASP, 2 runs (5 atoms): 100 to 105 s each on 16 vCPUs (AMD EPYC, Intel Xeon).", "r²SCAN bands of a film, in VASP (5 atoms): 1,080 s on 16 vCPUs (Intel Xeon).", "r²SCAN single point of a bulk crystal, in VASP (1 atoms): 416 s on 16 vCPUs (AMD EPYC).", "PBEsol bands of a film, in VASP (5 atoms): 491 s on 16 vCPUs (AMD EPYC).", "PBEsol single point of a bulk crystal, in VASP (1 atoms): 81 s on 16 vCPUs (AMD EPYC).", "RPBE bands of a film, in VASP (5 atoms): 884 s on 16 vCPUs (AMD EPYC).", "RPBE single point of a bulk crystal, in VASP (1 atoms): 166 s on 16 vCPUs (Intel Xeon).", "PBEsol bands with spin–orbit coupling of a film, in VASP (5 atoms): 2,587 s on 16 vCPUs (Intel Xeon)."]}